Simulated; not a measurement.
{"guest": "F", "face": "Mo₃Si(110)", "about": "F in place of Si, from the face inwards. That bears on whether it gathers at the face of a growing film of Mo3Si, or is buried in it. The face was cut from the crystal with a = 4.89 Å, with Si outermost.", "method": "Plane-wave PAW DFT in VASP 6.6.1, with its usual datasets at 450 eV. rev-vdW-DF2 made the structures, from the proposals of the learned potential PET-MAD. RPBE, BEEF-vdW and r²SCAN+rVV10 are single points on those, with all lengths scaled to each one's own lattice. The face is an ideal one, in a small cell with no other defect, and energies are electronic unless they say otherwise. The slab is Mo36Si16, 10.1 Å thick with its lowest 16 atoms held, in a cell of 0.68 nm² by 23.9 Å. Its k-mesh is 3×3 for structures and 4×4 shifted for energies, which are extrapolated from a Gaussian smearing of 0.2 eV, and have a dipole correction. The slab's runs have no spin, and each state was tested for a magnet from one start in rev-vdW-DF2. Against rev-vdW-DF2's, lengths are +0.8% in RPBE, +0.4% in BEEF-vdW, -0.2% in r²SCAN+rVV10. The guest is counted from HF less ½ H2, in the gas, and the atom that it replaces from solid Si, which needn't be in equilibrium with this compound.", "search": "One Si atom was replaced in each of 2 of its planes. At each site, PET-MAD relaxed 32 starts up to 1.5 Å off the site, and DFT the lowest one or two that stayed within 2.4 Å of it and left the other atoms on theirs. Any structure in which whole planes of the film had slid was set aside, even if lower, since these values are for the unfaulted film. The guest may be lower between the atoms, on top of the face, or where a neighbour has filled the site, none of which is sought here, and nor is any barrier.", "known_errors": ["Our check against measurements, mostly quoted ones, had only lone atoms in pure metals, with no halogen and only two on a lattice site. It added the interstitials' zero-point energies. For the deepest H's energy against the enthalpy of solution in the bulk, in 14 cases (H), rev-vdW-DF2 was off by a mean 0.11 eV (24% of their mean size), and by 21% in the changes between them, which met our mark. The first figure is 42% in RPBE, 52% in BEEF-vdW and 23% in r²SCAN+rVV10. For the face's state against the deepest, beside the enthalpy of segregation, in 15 cases (C, S, Si and H), rev-vdW-DF2 was off by a mean 0.29 eV (23% of their mean size), and by 56% in the changes between them, which missed our mark. The first figure is 25% in RPBE, 25% in BEEF-vdW and 30% in r²SCAN+rVV10. Those on a lattice site were off by 0.70 eV (50%) and 0.75 eV (79%), against measurements that we had marked beforehand as weak.", "In random samples, the differences between a case's states and tops moved by a mean 0.01 eV (1% of their mean size) and at most 0.10 eV, in 174 cases, with two more k-points each way in rev-vdW-DF2. Lone atoms' formation energies then moved by a mean 0.01 eV (1% of their mean size) and at most 0.14 eV, in 171 cases. The Bader charges' grid wasn't tested.", "Our DFT code, a second code with its own datasets, differed on the energies between states and tops by a mean 0.02 eV (1% of their mean size) and at most 0.14 eV, in 122 cases, and in r²SCAN+rVV10 by a mean 0.02 eV (1% of their mean size) and at most 0.15 eV, in 122 cases. It didn't repeat the formation energies.", "On lattice sites, a larger slab moved those differences in rev-vdW-DF2 by a mean 0.11 eV (13% of their mean size) and at most 0.53 eV, in 18 cases, and the formation energies by a mean 0.09 eV (5% of their mean size) and at most 0.59 eV, in 20 cases.", "Between the atoms, a larger slab moved those differences in rev-vdW-DF2 by a mean 0.08 eV (4% of their mean size) and at most 0.37 eV, in 9 cases, and the formation energies by a mean 0.05 eV (4% of their mean size) and at most 0.20 eV, in 9 cases.", "With three times the starts, on the same potential, 1 of 119 states and 1 of 15 tops were new or over 0.05 eV lower."], "sites": [{"site_under_the_outermost_atoms_Å": 0.0, "the_guest_lies": "beside or over the vacancy, rather than in it", "formation_energy_eV": {"rev-vdW-DF2": 1.2, "RPBE": 1.41, "BEEF-vdW": 1.19, "r²SCAN+rVV10": 1.24, "range": "0.22 eV, 17% of their mean size", "signs": "agree"}, "energy_over_that_at_3.2_Å_eV": {"rev-vdW-DF2": -3.56, "RPBE": -3.79, "BEEF-vdW": -3.77, "r²SCAN+rVV10": -3.73, "range": "0.23 eV, 6% of their mean size", "signs": "agree"}, "in_rev-vdW-DF2": {"move_off_the_site_Å": 1.7, "height_over_the_clean_face's_outermost_atoms_Å": 0.92, "nearest_neighbours_Å": {"Mo": [2.11, 2.21]}, "bader_charge_e": -0.7, "largest_move_of_a_film_atom_Å": 0.2, "it_and_its_neighbours_Å": "F 0.00 0.00 0.92; Mo 0.52 1.42 -0.56; Mo 0.72 -1.48 -0.56"}}, {"site_under_the_outermost_atoms_Å": 3.2, "the_guest_lies": "in the site", "formation_energy_eV": {"rev-vdW-DF2": 4.76, "RPBE": 5.2, "BEEF-vdW": 4.95, "r²SCAN+rVV10": 4.97, "range": "0.44 eV, 9% of their mean size", "signs": "agree"}, "in_rev-vdW-DF2": {"move_off_the_site_Å": 0.77, "height_over_the_clean_face's_outermost_atoms_Å": -3.36, "nearest_neighbours_Å": {"Mo": [2.2, 2.24, 2.31, 2.38]}, "bader_charge_e": -0.78, "largest_move_of_a_film_atom_Å": 0.15, "it_and_its_neighbours_Å": "F 0.00 0.00 -3.36; Mo -1.56 -1.14 -2.31; Mo -1.46 0.35 -5.02; Mo -0.01 -2.19 -4.10; Mo -1.29 1.73 -2.36"}}], "run_times": ["rev-vdW-DF2 single points on a crystal at several volumes in VASP, 2 runs (2 to 8 atoms): 395 to 710 s each on 16 vCPUs (AMD EPYC).", "RPBE single points on a crystal at several volumes in VASP, 2 runs (2 to 8 atoms): 23 to 120 s each on 16 vCPUs (AMD EPYC).", "BEEF-vdW single points on a crystal at several volumes in VASP, 2 runs (2 to 8 atoms): 395 to 517 s each on 16 vCPUs (AMD EPYC, Intel Xeon).", "r²SCAN+rVV10 single points on a crystal at several volumes in VASP, 2 runs (2 to 8 atoms): 367 to 455 s each on 16 vCPUs (AMD EPYC).", "a search with the learned potential PET-MAD, 3 runs (52 atoms): 41 to 224 s each on 16 vCPUs (AMD EPYC).", "rev-vdW-DF2 relaxation of a slab in VASP, with the learned potential PET-MAD choosing the steps, 6 runs (52 atoms): 652 to 1,186 s each on 16 vCPUs (AMD EPYC, Intel Xeon).", "rev-vdW-DF2 single point on a slab in VASP, with Bader's charges by critic2, 5 runs (52 atoms): 447 to 709 s each on 16 vCPUs (AMD EPYC).", "RPBE, BEEF-vdW and r²SCAN+rVV10 single points on a slab in VASP, 3 runs (52 atoms): 1,869 to 3,411 s each on 16 vCPUs (AMD EPYC, Intel Xeon).", "rev-vdW-DF2 test for spin in VASP, 3 runs (52 atoms): 1,137 to 2,236 s each on 16 vCPUs (AMD EPYC, Intel Xeon).", "rev-vdW-DF2 relaxation of a molecule, and its single points in four functionals, in VASP, 2 runs (2 atoms): 132 to 278 s each on 16 vCPUs (AMD EPYC, Intel Xeon)."]}